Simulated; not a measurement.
{"formula": "La3ScSe4", "space_group": "Cmmm", "property": "plasma frequency and Fermi velocity", "method": {"name": "r²SCAN+rVV10", "program": "The DFT code and BoltzTraP2 26.3.1", "known_error": "In our tests on 28 metals, its plasma frequencies missed the measured ones by 13% in the median and were mostly too high, most of all in the magnets Fe and FeSn, at 1.7 and 2.6 times the measured."}, "notes": ["BoltzTraP2 interpolated the bands from 3048 irreducible k-points. The sums over the Fermi surface are at 300 K, without spin–orbit coupling. The plasma frequency is Drude's, unscreened. All electrons are taken to have one mean free path λ, which isn't calculated. Correlations that make electrons heavier are left out."], "values": {"plasma_frequency_eV": 4.69, "rms_fermi_velocity_1e5_m_per_s": 5.93, "resistivity_times_mean_free_path_1e-16_ohm_m2": 14.3, "lowest_plasma_frequency_eV": 4.53, "highest_plasma_frequency_eV": 4.79, "resistivity_times_mean_free_path_along_best_axis_1e-16_ohm_m2": 13.6, "resistivity_times_mean_free_path_along_worst_axis_1e-16_ohm_m2": 15.6}, "structure": {"cell": {"a": 8.457, "b": 11.862, "c": 4.17}, "sites": [["La", "2a", 0, 0, 0], ["La", "4f", 0.25, 0.25, 0.5], ["Sc", "2b", 0.5, 0, 0], ["Se", "4h", 0.2735, 0, 0.5], ["Se", "4i", 0, 0.2629, 0]], "relaxed_in": "r²SCAN+rVV10", "starting_structure": "a calculated one from the Alexandria database"}, "ground_state": {"method": "r²SCAN+rVV10", "program": "dft", "energy_above_hull_meV_per_atom": 58, "magnetic_order": "none"}, "notes_on_the_results": {"notes": ["The plasma frequency is 4.79 eV along a, 4.73 along b and 4.53 along c, with a root mean square of 4.69. On their own k-mesh, these sums have 0.63 states per eV and atom at the Fermi level.", "The resistivity times λ is 13.6 × 10⁻¹⁶ Ω m² along a, 13.8 along b and 15.6 along c, with a harmonic mean of 14.3."]}, "run_times": {"this_property": ["r²SCAN+rVV10 single point with band energies, 10 runs (8 atoms, 240 k-points): from 9 s (bands at 72 k-points) to 41 s (bands at 1,524 k-points) on 16 vCPUs (AMD EPYC), summing to 3.9 min.", "BoltzTraP2, band interpolation and Boltzmann transport, 5 runs (8 atoms, 6 bands): from 3 s (72 irreducible k-points) to 64 s (3,048 irreducible k-points) on 4 vCPUs (AMD EPYC), summing to 84 s.", "Together these used 68 vCPU-minutes."]}}